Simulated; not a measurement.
{"formula": "Cs4Ce3ThTe8", "space_group": "R-3m", "property": "relaxed structure and formation energy", "method": {"name": "r²SCAN+rVV10", "program": "dft"}, "notes": ["A learned potential took the relaxation's first steps, and DFT finished it. No distortion of lower symmetry was looked for, except any that an order of spins or orbitals brings, so the crystal may be unstable against one.", "The hull is built from a list of measured and predicted phases of these elements, in the same method. Most of those were relaxed by a learned potential and then loosely by DFT, which in a few left the potential's cell as it was.", "In our tests the cohesive energies of Th to Cm missed by up to 1 eV per atom.", "The states at the Fermi level are averaged over about 0.1 eV.", "A label such as Cs1 counts that element's sites, in the structure's order.", "The formation energy is relative to bcc Cs, fcc Ce, fcc Th and trigonal Te.", "Our list of phases has no other structure of this formula, so none was compared.", "r²SCAN leaves the 4f electron of trivalent Ce at the Fermi level, which can make an insulator a metal. A partly filled 4f shell has several states in r²SCAN, and a calculation can end in one that is up to 0.1 eV per atom above the lowest.", "Thorium has no stable isotope, so this crystal is radioactive.", "r²SCAN+rVV10 can give a metal moments that are too large, or that the real one lacks, and can choose the wrong order.", "The moment on Ce is the spin alone, without the orbital moment, which opposes the spin and is usually larger."], "caution": "Some of these results are doubtful; see the notes after them.", "values": {"formation_energy_eV_per_atom": -1.607, "energy_above_hull_meV_per_atom": 6, "cohesive_energy_eV_per_atom": 4.27, "band_gap_eV": 0.0, "states_at_fermi_level_per_eV_per_atom": 0.81, "unenhanced_sommerfeld_coefficient_mJ_per_K2_per_mol_of_atoms": 1.92, "density_g_per_cm3": 5.48, "volume_Å3_per_atom": 41.77, "magnetic_order": "ferrimagnetic", "kind_of_order_is_decided_in_this_method": false, "net_moment_μB_per_formula_unit": 1.26, "dimensions_of_bonding": 3, "is_polar": false, "nearest_neighbours_Å": {"Th–Te": 3.17, "Ce–Te": 3.22, "Cs–Te": 3.78}, "neighbours": {"Cs1": "6 Te at 3.84 Å [CsTe₆ octahedron, angles 77 to 103°]", "Cs2": "6 Te (4 at 3.78 and 2 at 3.79 Å) [CsTe₆ octahedron, angles 74 to 106°]", "Ce": "6 Te (2 at 3.22 and 4 at 3.24 Å) [CeTe₆ octahedron, angles 85 to 95°]", "Th": "6 Te at 3.17 Å [ThTe₆ octahedron]", "Te1": "3 Ce at 3.22 Å and 3 Cs at 3.79 Å", "Te2": "1 Th at 3.17 Å, 2 Ce at 3.24 Å and 3 Cs (2 at 3.78 and 1 at 3.84 Å)"}, "lowest_mixture_of_other_formulas": [{"formula": "CsCeTe2", "space_group": "R-3m", "share_of_atoms": 0.75, "formation_energy_eV_per_atom": -1.679, "structure_is_by_analogy": true}, {"formula": "Cs2ThTe3", "space_group": "C2/m", "share_of_atoms": 0.188, "formation_energy_eV_per_atom": -1.466, "structure_is_from": "Alexandria"}, {"formula": "ThTe", "space_group": "Pm-3m", "share_of_atoms": 0.062, "formation_energy_eV_per_atom": -1.277, "structure_is_from": "the Materials Project"}], "energy_above_that_mixture_meV_per_atom": 6}, "structure": {"cell": {"a": 9.324, "c": 26.628}, "sites": [["Cs", "3a", 0, 0, 0], ["Cs", "9e", 0.5, 0, 0], ["Ce", "9d", 0.5, 0, 0.5], ["Th", "3b", 0, 0, 0.5], ["Te", "6c", 0, 0, 0.233], ["Te", "18h", 0.1631, 0.8369, 0.566]], "relaxed_in": "r²SCAN+rVV10", "before_relaxation": {"source": "a calculated one from the Alexandria database", "space_group": "R-3m", "cell": {"a": 9.376, "c": 26.889}, "sites": [["Cs", "3a", 0, 0, 0], ["Cs", "9e", 0.5, 0, 0], ["Ce", "9d", 0.5, 0, 0.5], ["Th", "3b", 0, 0, 0.5], ["Te", "6c", 0, 0, 0.232], ["Te", "18h", 0.1634, 0.8366, 0.5651]]}}, "notes_on_the_results": {"notes": ["Through its 6 Te, Ce shares edges with 4 Ce and 2 Th. Through its 6 Te, Th shares edges with 6 Ce. That count leaves out Cs.", "The magnetic order is undecided, since the states that were compared may fill their orbitals differently.", "Its Fermi level lies about 0.2 eV above a gap of about 0.6 eV, with 1 electron between them for every 16 atoms.", "A further run with spin–orbit coupling didn't finish."], "on_the_method": {"known_error": "On compounds with a large volume per atom in our tests, it missed measured formation enthalpies by 0.06 eV per atom and volumes by 1.7% on average. Its competing phases and elements may have used any of our builds. Put on one zero, their energies agreed within 0.13 meV per atom in nine of ten, but about one magnetic run in fifty ended in another state."}}, "run_times": {"relaxation_and_ground_state": ["The learned potential PET-MAD, first guess at the structure, which DFT may not use (16 atoms): 19 s on 4 vCPUs (AMD EPYC).", "r²SCAN+rVV10 single point (16 atoms, 16 k-points, spin-polarised): 15 min on 4 vCPUs (Intel Xeon).", "r²SCAN+rVV10 single point, 4 runs (spin-polarised, light settings): from 69 s (16 atoms, 4×4×4 k-mesh) to 2.0 h (32 atoms, 32 k-points) on 16 vCPUs (Intel Xeon), summing to 2.1 h.", "r²SCAN+rVV10 relaxation, with its SCF unconverged, 2 runs (16 atoms, spin-polarised): 3.7 min (4×4×4 k-mesh) and 10 min (7×7×7 k-mesh) on 16 vCPUs (Intel Xeon).", "r²SCAN+rVV10 relaxation, 2 runs (16 atoms, spin-polarised): 20 min (4×4×4 k-mesh, 6 steps) and 38 min (7×7×7 k-mesh, 4 steps) on 16 vCPUs (Intel Xeon).", "r²SCAN+rVV10 relaxation (16 atoms, 7×7×7 k-mesh, spin-polarised, 4 steps): 26 min on 32 vCPUs (Intel Xeon).", "r²SCAN+rVV10 single point (16 atoms, 4×4×4 k-mesh, light settings): 29 s on 4 vCPUs (Intel Xeon).", "r²SCAN+rVV10 single point with band energies, 2 runs (16 atoms, 7×7×7 k-mesh, spin-polarised): 29 min (bands at 32 k-points) and 38 min (bands at 116 k-points) on 16 vCPUs (Intel Xeon).", "r²SCAN+rVV10 single point with density of states, with its SCF unconverged (16 atoms, 36 k-points, 288-point k-mesh for the density of states, spin-polarised): 19 min on 16 vCPUs (Intel Xeon).", "r²SCAN+rVV10 single point with density of states (16 atoms, 36 k-points, 288-point k-mesh for the density of states, spin-polarised): 7.5 min on 32 vCPUs (Intel Xeon).", "r²SCAN+rVV10+SOC single point with density of states, unfinished (16 atoms, 36 k-points, 288-point k-mesh for the density of states): 5.0 h on 16 vCPUs (Intel Xeon).", "Together these used 175 vCPU-hours."]}}